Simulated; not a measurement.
{"formula": "Ir3Ga", "space_group": "I4/mmm", "property": "orbital make-up of the electronic states", "method": {"name": "r²SCAN, with Löwdin's projections of the states", "program": "our DFT code", "known_error": "In our tests on 61 crystals, our DFT code and VASP agreed within 0.05 eV on a centre and 1 point on a share nine times in ten, but another choice of orbitals often changes a share by 10 to 60% of itself, and typically moves a centre by 0.1 eV, or by 0.3 for an early metal's d and 0.7 for a metal's p."}, "notes": ["Our DFT code projects the states on free atoms' orbitals, made orthogonal by Löwdin's method, and our own script averages over energy, so counts and shares are approximate.", "A shell's centre is the mean energy of the middle 80% of its filled states, over all its element's atoms, and its marks are the means around their 10% and 90% points. Its count includes its share of the bonds, so a formally empty shell has one too.", "Energies are from the Fermi level, and states are counted down to −12 eV, or −17 for Ga 4s and Ga 4p. A shell may have gaps between its marks, so its centre is a mean and needn't be a level. Weight in a distant band can pull a mark far out, and the centre too.", "Densities of states are of both spins, and are converged to about 5%, except beside narrow peaks and in dips. Those at the Fermi level are averaged over about 0.1 eV, so beside a steep edge they take in its tail.", "The rest of the states lies in shells that aren't named, such as most elements' outer s, or in no orbital, as between the atoms. Most metals' empty p shells aren't projected on, so their neighbours' counts and shares take in part of that weight.", "These states are calculated without spin–orbit coupling, which would split Ir 5d."], "structure": {"cell": {"a": 3.888, "c": 7.491}, "sites": [["Ir", "2a", 0, 0, 0], ["Ir", "4d", 0, 0.5, 0.25], ["Ga", "2b", 0, 0, 0.5]], "relaxed_in": "r²SCAN", "starting_structure": "a calculated one from the Alexandria database"}, "values": {"filled_shells": {"Ir 5d": {"electrons_per_atom": 7.9, "centre_eV": -3.59, "lower_mark_eV": -6.4, "upper_mark_eV": -1.0}, "Ga 4s": {"electrons_per_atom": 1.2, "centre_eV": -8.16, "lower_mark_eV": -10.4, "upper_mark_eV": -2.2}, "Ga 4p": {"electrons_per_atom": 2.3, "centre_eV": -5.13, "lower_mark_eV": -8.2, "upper_mark_eV": -1.7}}, "states_at_the_fermi_level_per_eV_per_atom": 0.45, "mean_states_per_eV_per_atom_in_ranges_from_the_fermi_level": {"−1.5 to 0 eV": 0.87, "−0.3 to 0 eV": 0.47, "0 to 0.3 eV": 0.42, "0 to 1.5 eV": 0.69}, "shares_at_the_fermi_level_percent": {"Ir 5d": 85, "Ga 4p": 6, "Ga 4s": 2, "the rest": 7}, "states_at_the_fermi_level_per_eV_per_atom_of_its_element": {"Ir 5d": 0.5, "Ga 4s": 0.04, "Ga 4p": 0.11}}, "ground_state": {"method": "r²SCAN", "program": "our DFT code", "energy_above_hull_meV_per_atom": 67, "magnetic_order": "none"}, "notes_on_the_results": {"notes": ["Within 1.5 eV of the Fermi level the density of states, per eV and atom and averaged over about 0.1 eV, is highest (1.49) at −1.40 eV. It stays above half of that from −2.38 to −0.73 eV, which reaches beyond those 1.5 eV. Within 1.5 eV of the Fermi level it is lowest (0.31) at the upper end of that range.", "The remaining notes are on the crystal's structure and ground state.", "Spin–orbit coupling takes the ground state's density of states at the Fermi level from 0.45 to 0.54 per eV per atom."]}, "run_times": {"this_property": ["Our DFT code, r²SCAN single point with density of states (4 atoms, 10×10×10 k-mesh, 19×19×19 k-mesh for the density of states): 27 s on 4 vCPUs (AMD EPYC)."]}}